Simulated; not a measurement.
{"formula": "VNi3Pd2", "space_group": "Cmmm", "property": "magnetic ordering temperature, exchange couplings and magnons", "method": {"name": "r²SCAN linear response, with a classical Monte Carlo", "program": "The DFT code and UppASD 6.0.2"}, "notes": ["The spins are turned slightly, with all the electrons free to relax, and the energy is mapped on E = −Σ J e·e over pairs of unit vectors, so a positive J favours parallel spins.", "The response is on a k-mesh of 1,500 points, with 72 empty bands and a smearing of 0.1 eV.", "The Curie–Weiss temperature is much rougher than an ordering temperature, and can have the wrong sign where couplings compete.", "A coupling's neighbours are the number of such pairs that an atom of its first site has, on average.", "An element's sites are numbered as they come in the structure."], "caution": "Some of these results are doubtful; see the notes after them.", "values": {"curie_temperature_K": 21, "mean_field_temperature_K": 24, "curie_weiss_temperature_K": 24, "model_keeps_the_order": true, "magnon_bandwidth_meV": 118, "mean_spins_within_spheres_μB": {"V": 0.15}, "chief_couplings": [{"pair": "V–V", "distance_Å": 3.62, "neighbours": 2, "J_meV": 0.13}, {"pair": "V–V", "distance_Å": 3.71, "neighbours": 2, "J_meV": 0.07}, {"pair": "V–V", "distance_Å": 5.18, "neighbours": 4, "J_meV": 0.51}, {"pair": "V–V", "distance_Å": 6.84, "neighbours": 8, "J_meV": 0.22}, {"pair": "V–V", "distance_Å": 7.24, "neighbours": 2, "J_meV": 0.16}, {"pair": "V–V", "distance_Å": 7.42, "neighbours": 2, "J_meV": 0.11}, {"pair": "V–V", "distance_Å": 8.13, "neighbours": 4, "J_meV": 0.11}]}, "structure": {"cell": {"a": 3.71, "b": 10.99, "c": 3.619}, "sites": [["V", "2a", 0, 0, 0], ["Ni", "2c", 0.5, 0, 0.5], ["Ni", "4j", 0, 0.1586, 0.5], ["Pd", "4i", 0, 0.3395, 0]], "relaxed_in": "r²SCAN", "starting_structure": "a calculated one from the Alexandria database"}, "ground_state": {"method": "r²SCAN", "program": "dft", "energy_above_hull_meV_per_atom": 67, "magnetic_order": "ferrimagnetic", "kind_of_order_is_decided_in_this_method": false}, "notes_on_the_results": {"notes": ["In this calculation it is a metal. The moment on Ni2 (0.14 μB) counts as induced, and not as a spin.", "All of one atom's couplings add up to: V +6.16 meV. The model fades them out between 7 and 14 Å, and each sum is of the faded ones, though the chief couplings are given whole.", "In the model this order is stable against every small turn, so no spiral, canting or other order lies lower.", "Moments this small change their size as they turn, which the model leaves out, so the temperatures may be wrong by a factor of two or more.", "The magnons are from linear spin-wave theory without anisotropy, and the stiffness D of ħω = Dq² is 3140 meV Å², the geometric mean of three principal values that run from 2800 to 3900. That is an exchange stiffness A of 0.50 pJ/m. The stiffness is for the crystal's own net moment, which is 0.19 times the sum of the model's spins. With the two so far apart, neither stiffness is given as a value. The higher magnons would be broadened by the electrons' spin flips. The model holds these small moments at a fixed size, so its magnons may be far off.", "The remaining notes are on the crystal's structure and ground state.", "The magnetic order is undecided, since the lowest states are too close to rank with confidence. DFT often gives a metal weak moments that the real one lacks, so this one's may not be real."]}, "run_times": {"this_property": ["r²SCAN single point (6 atoms, 192 k-points, spin-polarised, light settings): 10 s on 4 vCPUs (AMD EPYC).", "r²SCAN single point with exchange couplings (6 atoms, 1,500 k-points, spin-polarised): 16 min on 16 vCPUs (AMD EPYC).", "UppASD, classical Heisenberg Monte Carlo temperature scan with the model's ground state and spin waves (1 spin and 81 couplings per cell, supercells of some thousands of spins): 17 s on 16 vCPUs (Intel Xeon).", "Together these used 4.3 vCPU-hours."]}}